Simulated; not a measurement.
{"formula": "CoNi2InB", "space_group": "P4/mmm", "property": "orbital make-up of the electronic states", "method": {"name": "r²SCAN, with Löwdin's projections of the states", "program": "our DFT code", "known_error": "In our tests on 61 crystals, our DFT code and VASP agreed within 0.05 eV on a centre and 1 point on a share nine times in ten, but another choice of orbitals often changes a share by 10 to 60% of itself, and typically moves a centre by 0.1 eV, or by 0.3 for an early metal's d and 0.7 for a metal's p."}, "notes": ["Our DFT code projects the states on free atoms' orbitals, made orthogonal by Löwdin's method, and our own script averages over energy, so counts and shares are approximate.", "A shell's centre is the mean energy of the middle 80% of its filled states, over all its element's atoms, and its marks are the means around their 10% and 90% points. Its count includes its share of the bonds, so a formally empty shell has one too.", "Energies are from the Fermi level, and states are counted down to −12 eV, or −17 for In 5s, In 5p and B 2p. A shell may have gaps between its marks, so its centre is a mean and needn't be a level. Weight in a distant band can pull a mark far out, and the centre too.", "Densities of states are of both spins, and are converged to about 5%, except beside narrow peaks and in dips. Those at the Fermi level are averaged over about 0.1 eV, so beside a steep edge they take in its tail.", "The rest of the states lies in shells that aren't named, such as most elements' outer s, or in no orbital, as between the atoms. Most metals' empty p shells aren't projected on, so their neighbours' counts and shares take in part of that weight.", "These states are calculated without spin–orbit coupling, which would split In 5p.", "The remaining notes are on the crystal's structure and ground state.", "r²SCAN puts the magnetic metals Cr, Fe and Co too low in energy beside many of their compounds, so one that has been made can seem unstable, most of all where that element is among its competing phases.", "r²SCAN can give a metal moments that are too large, or that the real one lacks, and can choose the wrong order."], "values": {"filled_shells": {"Co 3d": {"electrons_per_atom": 7.9, "centre_eV": -2.3, "lower_mark_eV": -4.6, "upper_mark_eV": -0.8}, "Ni 3d": {"electrons_per_atom": 8.8, "centre_eV": -2.23, "lower_mark_eV": -4.3, "upper_mark_eV": -0.9}, "In 5s": {"electrons_per_atom": 1.2, "centre_eV": -6.63, "lower_mark_eV": -8.6, "upper_mark_eV": -3.8}, "In 5p": {"electrons_per_atom": 2.3, "centre_eV": -3.84, "lower_mark_eV": -8.2, "upper_mark_eV": -1.6}, "B 2p": {"electrons_per_atom": 2.8, "centre_eV": -4.7, "lower_mark_eV": -7.2, "upper_mark_eV": -2.0}}, "states_at_the_fermi_level_per_eV_per_atom": 0.42, "mean_states_per_eV_per_atom_in_ranges_from_the_fermi_level": {"−1.5 to 0 eV": 1.05, "−0.3 to 0 eV": 0.52, "0 to 0.3 eV": 0.48, "0 to 1.5 eV": 0.39}, "shares_at_the_fermi_level_percent": {"Ni 3d": 47, "Co 3d": 25, "B 2p": 12, "In 5p": 9, "In 5s": 1, "the rest": 6}, "states_at_the_fermi_level_per_eV_per_atom_of_its_element": {"Co 3d": 0.53, "Ni 3d": 0.49, "In 5s": 0.015, "In 5p": 0.19, "B 2p": 0.24}}, "structure": {"cell": {"a": 3.885, "c": 3.852}, "sites": [["Co", "1a", 0, 0, 0], ["Ni", "2e", 0, 0.5, 0.5], ["In", "1c", 0.5, 0.5, 0], ["B", "1b", 0, 0, 0.5]], "relaxed_in": "r²SCAN", "starting_structure": "a calculated one from the Alexandria database"}, "ground_state": {"method": "r²SCAN", "program": "our DFT code", "energy_above_hull_meV_per_atom": 107, "magnetic_order": "antiferromagnetic"}, "notes_on_the_results": {"notes": ["Within 1.5 eV of the Fermi level the density of states, per eV and atom and averaged over about 0.1 eV, is highest (2.70) at the lower end of that range. Within 1.5 eV of the Fermi level it is lowest (0.15) at the upper end of that range."]}, "run_times": {"this_property": ["Our DFT code, r²SCAN single point with density of states (10 atoms, 9×9×9 k-mesh, 17×17×17 k-mesh for the density of states, spin-polarised): 48 s on 16 vCPUs (Intel Xeon)."]}}